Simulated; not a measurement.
{"formula": "Cu2CdSiTe2Se2", "space_group": "Fmm2", "property": "point defect", "of": {"defect": "Se vacancy"}, "method": {"name": "HSE06 supercell at one k-point, with the atoms held where r²SCAN+rVV10 left them after a search in PBEsol, and corrected for its size", "program": "VASP 6.6.1, with our DFT code for the band gap and the permittivities, and pydefect 0.10.1 for the correction", "known_error": "Seven anion vacancies' levels were 0.5 eV from measured ones on average."}, "notes": ["Charges from +2 to −4 were calculated, in a supercell of 48 atoms whose images lie 11.0 Å apart. There, at one mean-value k-point, away from Γ, VASP relaxed 21 defect structures with PBEsol, and then, with r²SCAN+rVV10, the best at each charge that the defect held. A relaxation stops, often at its first step in the second functional, once it is predicted to gain under 4 meV more in the first or 8 meV in the second, and that gain is counted. One that runs out of steps may have up to 50 meV left. The size correction (after Kumagai and Oba) uses a static permittivity of 11.5 to 12.5 by axis.", "The remaining notes are on the crystal's structure and ground state.", "r²SCAN+rVV10 puts Cu's and Ag's filled d levels too high, so such a compound's gap is typically 0.6 to 1.1 eV too narrow, and can close."], "caution": "Some of these results are doubtful; see the notes after them.", "structure": {"cell": {"a": 8.347, "b": 8.419, "c": 11.27}, "sites": [["Cu", "8b", 0.25, 0.25, 0], ["Cd", "4a", 0, 0, 0.2271], ["Si", "4a", 0, 0, 0.7296], ["Te", "8c", 0, 0.2308, 0.8715], ["Se", "8d", 0.2215, 0, 0.6047]], "relaxed_in": "r²SCAN+rVV10", "starting_structure": "a calculated one from the Open Quantum Materials Database"}, "values": {"host_band_gap_eV": 1.18, "stable_charges": null, "transition_levels": [{"charges": "0/-2", "above_valence_band_eV": null, "below_conduction_band_eV": null}]}, "ground_state": {"method": "r²SCAN+rVV10", "program": "our DFT code", "energy_above_hull_meV_per_atom": 32, "magnetic_order": "none"}, "notes_on_the_results": {"notes": ["VASP then ran HSE06 on four of the defect's structures and on the perfect cell, with the atoms held. Those are the states that were stable in r²SCAN or might become so, and the hybrid hasn't tested any other charge. The valence-band top is the perfect cell's highest level, moved by r²SCAN's step from its k-point to the true top, and the gap of 1.2 eV is HSE06's by our DFT code. These values leave out spin–orbit coupling, which narrows the ground state's gap by 0.09 eV.", "The study in r²SCAN has these doubts. At a charge of −1 the search missed a lower structure, that of the next charge, so its energy and levels aren't settled. That charge may be the lowest in mid-gap, so the energy there isn't settled. The hybrid ran only on its structures, so a level beside a charge of −1 isn't settled here either.", "As the Fermi level rises through the gap, the defect's charge seems to go from 0 to −2. (0/−2) isn't settled, and came out 1.13 eV above the valence-band top and 0.05 eV below the conduction-band bottom. It takes more than one electron at once (negative U), and there the charge −1 lies 0.16 eV higher. No positive state was found to be stable in the gap.", "Counting from the valence-band top, the study from r²SCAN+rVV10's energies, in the same gap, has (0/−2) at 0.95 eV. Not all of that study's levels are settled.", "At a charge of 0, one Cd atom nearby moves 1.4 Å towards the site, and then has 1 Si at 2.66 Å and 2 Te at 2.98 Å. At a charge of −2, one Cu atom nearby moves 2.0 Å, into the empty site, and then has 1 Si at 2.27 Å, 1 Cu at 2.48 Å and 1 Cd at 2.59 Å.", "That near the conduction-band bottom, and at so high a charge, (0/−2) may not lie in the gap at all, given the error of the correction for the cell's size.", "At a charge of −2 it has in effect become Cu on Se's site beside a vacancy of Cu. No barrier to that change was calculated, so a plain vacancy may persist, with other levels. Only the nearest neighbours are listed, so longer bonds may be left out."]}, "run_times": {"this_property": ["Our DFT code, r²SCAN single point, 2 runs (8 atoms): 12 s (4×4×4 k-mesh) and 23 s (200 k-points) on 4 vCPUs (AMD EPYC).", "Our DFT code, r²SCAN single point with band energies, 4 runs (8 atoms): from 16 s (5×5×5 k-mesh, bands at 4 k-points) to 46 s (128 k-points, bands at 110 k-points) on 4 vCPUs (AMD EPYC), summing to 99 s.", "Our DFT code, HSE06 single point with band energies (8 atoms, 75 k-points, bands at 1 k-point): 63 s on 16 vCPUs (AMD EPYC).", "Our DFT code, r²SCAN DFPT Γ-point phonons, permittivity and Born charges with their ground state (8 atoms, 200 k-points, further k-points of its own for the field's response): 97 s on 16 vCPUs (AMD EPYC).", "pydefect, finite-size charge corrections, 26 runs: 2 to 3 s each on 4 vCPUs (AMD EPYC), summing to 60 s.", "Its runs, timed or not, include those on the perfect crystal, and the semilocal search for the defect's structures."]}}